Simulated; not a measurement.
{"formula": "KTl2Zn2F7", "space_group": "I4/mmm", "property": "refractive index and optical absorption", "method": {"name": "r²SCAN by independent particles, moved to HSE06's gap, without excitons, local fields, phonons or spin–orbit coupling", "program": "dft", "known_error": "In our tests on 54 crystals with direct gaps over 1.2 eV, it missed the refractive index measured below the gap by 3% on average, while Abbe numbers were about a quarter too high, and absorption near the edge was often only half the measured."}, "notes": ["If p, d or f levels of Tl form a band edge, spin–orbit coupling mixes them, which can brighten a weak or forbidden transition, though not one that parity forbids.", "The onsets share the error of HSE06's gap. In our tests on ten halides of Tl or Pb, HSE06 without spin–orbit coupling missed the measured gap by 0.3 eV on average, either way.", "In our tests on five halides of Tl or Pb, HSE06's gap with the coupling was 0.4 to 1.0 eV narrower than the measured one.", "Coordinates of k are in the reciprocal axes of the conventional cell.", "The remaining notes are on the crystal's structure and ground state.", "Without spin–orbit coupling, the gap in r²SCAN of a halide of Tl or Pb is typically about 10% too narrow.", "With spin–orbit coupling a gap in r²SCAN is usually too narrow, so it needn't be nearer the real one than the gap without."], "caution": "Some of these results are doubtful; see the notes after them.", "structure": {"cell": {"a": 4.077, "c": 22.045}, "sites": [["K", "2a", 0, 0, 0], ["Tl", "4e", 0, 0, 0.1849], ["Zn", "4e", 0, 0, 0.4082], ["F", "2b", 0, 0, 0.5], ["F", "4e", 0, 0, 0.3178], ["F", "8g", 0, 0.5, 0.0901]], "relaxed_in": "r²SCAN", "starting_structure": "a calculated one, made by putting other elements into a structure from the Materials Project or the Crystallography Open Database and relaxing it with the learned potential PET-OMat"}, "values": {"refractive_index_at_long_wavelengths": 1.73, "electronic_permittivity": 3.01, "refractive_index_at_589_nm": 1.77, "refractive_index_at_589_nm_by_polarisation": {"across c": 1.77, "along c": 1.76}, "birefringence_at_long_wavelengths": 0.011, "birefringence_at_589_nm": 0.014, "abbe_number": 32, "onset_of_direct_absorption_at_1_per_μm_eV": 5.1, "onset_above_band_gap_eV": 0.0, "onset_of_direct_absorption_at_10_per_μm_eV": 5.13, "direct_absorption_at_589_nm_per_μm": 0, "efficiency_of_an_ideal_solar_cell_0.5_μm_thick_by_direct_absorption_percent": 0.0}, "ground_state": {"method": "r²SCAN", "program": "dft", "energy_above_hull_meV_per_atom": 0, "magnetic_order": "none"}, "notes_on_the_results": {"notes": ["Every transition is moved up by 0.75 eV, which makes the least direct gap 5.10 eV, as in HSE06. That is also its band gap.", "The transition across r²SCAN's least direct gap, at a point near k = (0.48, 0, 0.96), is weak: its Kane energy 2|p|²/m is 0.47 eV, as a mean over polarisations (0.02 across c and 1.4 along c). The first transition at that point whose mean Kane energy is 1 eV or more lies 0.07 eV higher. But absorption is strong just above that gap, so the transition across the least direct gap doesn't describe the edge.", "Up to 12 eV, the mean ε₂, smoothed by 0.1 eV, has peaks of 3.2 at 6.6 eV, 3.4 at 8.1 eV and 3.2 at 9.1 eV.", "Spin–orbit coupling, which is left out, narrows the least direct gap by 0.21 eV, and may move the onsets by as much."]}, "run_times": {"this_property": ["HSE06 single point with band energies (12 atoms, 25 k-points, bands at 6 k-points): 13 s on 16 vCPUs (Intel Xeon).", "r²SCAN single point with independent-particle optics (12 atoms, 100 k-points, 50-point k-mesh for the optics, 93 bands, k·p interpolation between the k-points): 25 s on 4 vCPUs (Intel Xeon).", "r²SCAN single point with independent-particle optics (12 atoms, 100 k-points, 1 k-point for the optics, 22 empty bands): 11 s on 4 vCPUs (Intel Xeon).", "Together these used 5.9 vCPU-minutes."]}}